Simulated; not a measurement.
{"formula": "MgTaNbO6", "space_group": "P2_12_12", "property": "refractive index and optical absorption", "method": {"name": "r²SCAN by independent particles, moved to HSE06's gap, without excitons, local fields, phonons or spin–orbit coupling", "program": "dft", "known_error": "In our tests on 54 crystals with direct gaps over 1.2 eV, it missed the refractive index measured below the gap by 3% on average, while Abbe numbers were about a quarter too high, and absorption near the edge was often only half the measured."}, "notes": ["The onsets share the error of HSE06's gap. In our tests on 35 oxides of early transition metals to which it gave over 4 eV, HSE06's gap was always wider than the measured one, mostly an edge of absorption, by 1.0 eV on average.", "The remaining notes are on the crystal's structure and ground state.", "In a wide-gap oxide of Ti, V, Nb, Ta, Mo or W, the gap in r²SCAN is typically 0 to 15% below the measured edge of absorption, by our tests."], "structure": {"cell": {"a": 5.034, "b": 14.202, "c": 5.715}, "sites": [["Mg", "2a", 0, 0, 0.0812], ["Mg", "2b", 0, 0.5, 0.5927], ["Ta", "4c", 0.0051, 0.3394, 0.0721], ["Nb", "4c", 0.005, 0.1588, 0.5659], ["O", "4c", 0.1593, 0.079, 0.3634], ["O", "4c", 0.1599, 0.4204, 0.8675], ["O", "4c", 0.1664, 0.7436, 0.375], ["O", "4c", 0.1712, 0.755, 0.8758], ["O", "4c", 0.1785, 0.0959, 0.8529], ["O", "4c", 0.1787, 0.4039, 0.3568]], "relaxed_in": "r²SCAN", "starting_structure": "a guess, made by putting other elements into another crystal's structure, and relaxing or resizing it with learned potentials"}, "values": {"refractive_index_at_long_wavelengths": 2.09, "electronic_permittivity": 4.37, "refractive_index_at_589_nm": 2.14, "refractive_index_at_589_nm_by_polarisation": {"along a": 2.18, "along b": 2.14, "along c": 2.09}, "birefringence_at_long_wavelengths": 0.083, "birefringence_at_589_nm": 0.09, "abbe_number": 33, "onset_of_direct_absorption_at_1_per_μm_eV": 5.39, "onset_above_band_gap_eV": 0.05, "onset_of_direct_absorption_at_10_per_μm_eV": 5.46, "direct_absorption_at_589_nm_per_μm": 0, "efficiency_of_an_ideal_solar_cell_0.5_μm_thick_by_direct_absorption_percent": 0.0}, "ground_state": {"method": "r²SCAN", "program": "dft", "energy_above_hull_meV_per_atom": 0, "magnetic_order": "none"}, "notes_on_the_results": {"notes": ["Every transition is moved up by 1.12 eV, which makes the least direct gap 5.34 eV, as in HSE06. That is also its band gap.", "The transition across r²SCAN's least direct gap, at Γ, is weak: its Kane energy 2|p|²/m is 0.02 eV, as a mean over polarisations (0.05 along a, 0.00 along b and 0.00 along c). That is summed over the 2 transitions within about 0.03 eV of the lowest. The first transition at that point whose mean Kane energy is 1 eV or more lies 0.64 eV higher.", "The polarisations' onsets lie close together: their spread, from where one reaches 1 per μm to where all do, is 0.02 eV.", "Up to 12 eV, the mean ε₂, smoothed by 0.1 eV, has peaks of 6.8 at 7.2 eV and 5.0 at 10.4 eV."]}, "run_times": {"this_property": ["HSE06 single point with band energies (36 atoms, 18 k-points, bands at 7 k-points): 43 s on 16 vCPUs (AMD EPYC).", "r²SCAN single point with independent-particle optics (36 atoms, 48 k-points, 24-point k-mesh for the optics, 279 bands, k·p interpolation between the k-points): 3.5 min on 4 vCPUs (AMD EPYC).", "r²SCAN single point with independent-particle optics (36 atoms, 48 k-points, 1 k-point for the optics, 98 empty bands): 76 s on 4 vCPUs (AMD EPYC).", "Together these used 31 vCPU-minutes."]}}